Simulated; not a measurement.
{"formula": "CaPt2In", "space_group": "P6_3/mmc", "property": "orbital make-up of the electronic states", "method": {"name": "r²SCAN, with Löwdin's projections of the states", "program": "our DFT code", "known_error": "In our tests on 61 crystals, our DFT code and VASP agreed within 0.05 eV on a centre and 1 point on a share nine times in ten, but another choice of orbitals often changes a share by 10 to 60% of itself, and typically moves a centre by 0.1 eV, or by 0.3 for an early metal's d and 0.7 for a metal's p."}, "notes": ["Our DFT code projects the states on free atoms' orbitals, made orthogonal by Löwdin's method, and our own script averages over energy, so counts and shares are approximate.", "A shell's centre is the mean energy of the middle 80% of its filled states, over all its element's atoms, and its marks are the means around their 10% and 90% points. Its count includes its share of the bonds, so a formally empty shell has one too.", "Energies are from the Fermi level, and states are counted down to −12 eV, or −17 for In 5s and In 5p. A shell may have gaps between its marks, so its centre is a mean and needn't be a level. Weight in a distant band can pull a mark far out, and the centre too.", "Densities of states are of both spins, and are converged to about 5%, except beside narrow peaks and in dips. Those at the Fermi level are averaged over about 0.1 eV, so beside a steep edge they take in its tail.", "The rest of the states lies in shells that aren't named, such as most elements' outer s, or in no orbital, as between the atoms. Most metals' empty p shells aren't projected on, so their neighbours' counts and shares take in part of that weight.", "The empty d shell of Ca is projected on for the shares, and not for the counts.", "The d shell of Ca is wide enough to take in part of the neighbours' states, so its weight at the Fermi level can be too high.", "These states are calculated without spin–orbit coupling, which would split In 5p and Pt 5d."], "structure": {"cell": {"a": 4.562, "c": 9.024}, "sites": [["Ca", "2c", "1/3", "2/3", 0.25], ["Pt", "4f", "1/3", "2/3", 0.5873], ["In", "2a", 0, 0, 0]], "relaxed_in": "r²SCAN", "starting_structure": "a calculated one from the Alexandria database"}, "values": {"filled_shells": {"Pt 5d": {"electrons_per_atom": 9.3, "centre_eV": -2.83, "lower_mark_eV": -4.3, "upper_mark_eV": -1.3}, "In 5s": {"electrons_per_atom": 1.4, "centre_eV": -5.89, "lower_mark_eV": -7.9, "upper_mark_eV": -0.9}, "In 5p": {"electrons_per_atom": 2.1, "centre_eV": -3.45, "lower_mark_eV": -5.6, "upper_mark_eV": -0.5}}, "states_at_the_fermi_level_per_eV_per_atom": 0.39, "mean_states_per_eV_per_atom_in_ranges_from_the_fermi_level": {"−1.5 to 0 eV": 0.62, "−0.3 to 0 eV": 0.36, "0 to 0.3 eV": 0.35, "0 to 1.5 eV": 0.39}, "shares_at_the_fermi_level_percent": {"In 5p": 30, "Pt 5d": 25, "Ca 3d": 16, "In 5s": 6, "the rest": 23}, "states_at_the_fermi_level_per_eV_per_atom_of_its_element": {"Ca 3d": 0.24, "Pt 5d": 0.2, "In 5s": 0.097, "In 5p": 0.47}}, "ground_state": {"method": "r²SCAN", "program": "our DFT code", "energy_above_hull_meV_per_atom": 84, "magnetic_order": "none"}, "notes_on_the_results": {"notes": ["Within 1.5 eV of the Fermi level the density of states, per eV and atom and averaged over about 0.1 eV, is highest (1.23) at −1.35 eV. Within 1.5 eV of the Fermi level it is lowest (0.21) at the upper end of that range."]}, "run_times": {"this_property": ["Our DFT code, r²SCAN single point with density of states, 2 runs (8 atoms, 324 k-points, 2,312-point k-mesh for the density of states): 34 to 35 s each on 4 vCPUs (AMD EPYC).", "Of these, the runs added for the analysis of the shells (methods run: r²SCAN) used 2.3 vCPU-minutes.", "Of these, the runs added for the analysis of the Fermi level (methods run: r²SCAN) used 2.3 vCPU-minutes.", "A calculation may also rest on runs that weren't added for it."]}}